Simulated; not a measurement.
{"material": "amorphous Hf₆₇Al₃₃ oxynitride with 14% N", "nominal_atomic_percent": {"Al": 12.15, "Hf": 24.68, "N": 8.84, "O": 54.32}, "how_its_cells_were_made": "The learned potential PET-MAD-S 1.6 cooled 6 melts of about 101 atoms (starting temperature 4200 to 4500 K) at 92 to 98 K/ps, with its pressure corrected to DFT's, to 45% of their starting temperature, and then to 300 K in a few ps. VASP, in r²SCAN+rVV10 without spin, then relaxed each glass's atoms and volume at 0 K. Springs kept the hot anions from pairing. So fast a quench leaves more disorder than a real glass has, and the composition may really crystallise or unmix.", "cell": "Number 5 of 6. One cell's values scatter about the glass's.", "atoms_in_the_cell": {"Al": 11, "Hf": 25, "N": 9, "O": 53}, "structure": {"method": "A learned potential's quench, last relaxed in r²SCAN+rVV10 by our DFT code.", "cubic_cell_side_angstrom": 10.525, "positions_angstrom": {"Al": [[5.24, 9.09, 4.69], [0.2, 9.2, 4.41], [6.67, 6.52, 1.09], [1.49, 2.92, 9.61], [4.33, 7.75, 9.76], [2.05, 8.72, 2.17], [9.18, 5.27, 10.4], [4.76, 2.42, 9.31], [1.79, 8.28, 8.97], [9.44, 7.92, 1.4], [5.23, 9.12, 2.03]], "Hf": [[2.47, 0.76, 4.26], [6.53, 4.72, 8.78], [2.51, 7.62, 5.67], [7.4, 0.96, 7.72], [10.28, 3.12, 1.72], [2.84, 0.48, 0.52], [4.95, 4.33, 5.73], [6.73, 9.44, 10.06], [5.9, 1.57, 4.57], [9.73, 1.85, 5.02], [9.55, 9.09, 7.14], [3.82, 6.12, 2.94], [10.07, 0.01, 10.42], [1.68, 5.5, 0.61], [7.83, 4.39, 3.37], [1.14, 4.5, 4.57], [8.91, 5.54, 6.4], [9.54, 3.04, 8.35], [7.65, 0.51, 2.19], [4.17, 10.29, 7.8], [5.75, 7.23, 7.0], [2.74, 2.47, 6.89], [3.27, 5.48, 8.07], [8.04, 7.87, 4.0], [4.93, 3.51, 1.63]], "N": [[9.72, 3.48, 3.72], [3.22, 9.37, 9.36], [0.1, 3.99, 10.27], [8.52, 9.43, 0.71], [4.59, 3.61, 7.73], [8.11, 5.93, 4.54], [5.6, 7.94, 0.61], [4.24, 6.24, 6.11], [5.02, 6.25, 8.81]], "O": [[8.71, 7.34, 7.24], [4.02, 2.12, 0.47], [7.99, 7.12, 2.06], [7.47, 5.91, 10.21], [7.99, 1.12, 4.13], [2.04, 9.1, 3.92], [4.16, 2.37, 5.27], [9.2, 0.79, 6.75], [2.07, 7.16, 7.56], [9.06, 9.15, 5.14], [0.79, 8.73, 6.06], [8.0, 9.68, 8.45], [2.6, 6.9, 9.87], [1.05, 9.58, 1.0], [4.56, 0.07, 4.0], [1.13, 1.51, 0.05], [8.69, 4.31, 1.42], [0.26, 9.19, 8.87], [0.18, 5.81, 5.63], [2.23, 7.03, 1.91], [4.24, 4.31, 3.67], [5.56, 8.74, 8.45], [9.41, 1.28, 1.58], [0.37, 0.41, 4.2], [2.46, 4.41, 6.31], [10.25, 6.64, 0.44], [4.7, 7.9, 3.41], [10.06, 8.26, 3.03], [1.42, 2.45, 5.1], [2.81, 0.47, 6.4], [2.3, 6.21, 4.26], [1.28, 4.4, 2.35], [9.48, 3.47, 6.37], [6.01, 0.03, 1.03], [3.55, 9.49, 1.64], [6.29, 2.19, 2.53], [3.27, 1.52, 8.72], [4.17, 8.83, 6.16], [2.48, 1.31, 2.41], [9.02, 1.38, 9.37], [6.72, 9.4, 3.17], [5.85, 3.54, 10.29], [8.84, 4.93, 8.56], [3.66, 5.05, 1.22], [0.96, 2.57, 7.97], [6.64, 3.48, 4.85], [6.08, 0.49, 6.29], [6.57, 8.2, 5.42], [5.72, 0.8, 8.98], [6.13, 5.21, 2.16], [2.59, 4.26, 9.58], [6.69, 5.39, 6.8], [7.4, 2.9, 8.03]]}}, "density": {"method": "The volume that VASP's r²SCAN+rVV10 gave after the learned potential's quench.", "known_error": "It was 4% from the measured density (root mean square) in 45 oxide glasses and dense films.", "g_per_cm3": 8.17}, "thermal_conductivity": {"method": "Calculated by the harmonic theory of Allen and Feldman, in r²SCAN+rVV10 without spin, by our plane-wave PAW DFT code. That relaxed the cell's atoms again at its volume, to 0.003 eV/Å, and found its force constants by perturbation theory, at 500 eV and Γ. They were interpolated to 4×4×4 wavevectors, with the long-ranged forces of the Born charges. A mode's diffusivity sums its couplings to the others by the heat flux, and we gave that sum's delta function a Gaussian's standard deviation of 1.3 meV, which is four spacings of the lower half of the modes. The modes have Bose–Einstein statistics, and the structure is frozen at every temperature. Anharmonicity, the long free paths of sound waves, any electrons' heat and a film's interfaces are left out.", "known_error": "It usually reads low, and it failed its check on films. For about 55 bulk oxide glasses at room temperature, it gave a median 0.8 of the measured value, and 0.65 to 1.1 for eight in ten. About a quarter of those were measured as diffusivities, which we multiplied by our own heat capacities. For 19 oxide and nitride films the median was 0.8 too, but that range was 0.5 to 1.6, and it predicted the changes between one laboratory's films no better than assuming none. In–Zn and In–Ga–Zn oxides read 0.45 to 0.75, and no oxide of Hf or Zr could be checked. Other temperatures are nearly unchecked, and the cold values can be much lower still, as Si₃N₄'s was at 100 K.", "at_300_k_w_per_m_k": 0.832, "along_x_y_and_z_at_300_k_w_per_m_k": [0.808, 0.828, 0.861], "by_temperature_w_per_m_k": {"100 K": 0.377, "150 K": 0.538, "200 K": 0.665, "250 K": 0.761, "300 K": 0.832, "400 K": 0.923, "500 K": 0.976, "600 K": 1.01}}, "dielectric_response": {"method": "Perturbation theory in r²SCAN+rVV10 by our DFT code, on a shifted 2×2×2 mesh, with the ions' part from the harmonic modes at Γ. One soft mode can dominate that part in a cell.", "known_error": "These weren't themselves checked against measurements. In 356 oxide cells both constants were a median 2% above those of a method in VASP, whose static constant erred by about 25% against measured oxides. That one was 1.6 to 1.8 times too high for five of nine films with much La or Zr, and only 0.4 to 0.6 of the four highest measured constants, those of Nb₂O₅, SrTa₂O₆, LaLuO₃ and a bismuth borate.", "electronic_dielectric_constant": 4.38, "static_dielectric_constant": 18.7, "mean_born_charges_e": {"Al": 2.96, "Hf": 4.85, "N": -2.83, "O": -2.42}}, "run_times": ["r²SCAN+rVV10 relaxation, perturbation theory with a field and Allen–Feldman sums in our DFT code (98 atoms): 655 s on 16 vCPUs (AMD EPYC)."]}